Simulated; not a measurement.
{"formula": "K2NiF6", "space_group": "Fm-3m", "property": "electric field gradients and quadrupole couplings", "method": {"name": "r²SCAN+U (U = 2.4 eV on Ni)", "program": "dft", "known_error": "In our tests on 74 crystals, none a known magnet or with a U, 83 quadrupole couplings lay typically 10% from the measured ones, but small ones can be far off, and in four salts with nearly degenerate d orbitals Fe's Mössbauer splittings were mostly 1.6 to 3 times too large."}, "notes": ["The gradients are for atoms at rest. Vzz is the tensor's principal value of largest size.", "The remaining notes are on the crystal's structure and ground state.", "In a compound of low-spin Fe, Co or Ni without moments, the gap in r²SCAN+U can be too wide as well as too narrow."], "values": {"sites": {"K": {"Vzz_1e21_V_per_m2": 0.0}, "Ni": {"Vzz_1e21_V_per_m2": 0.0}, "F": {"Vzz_1e21_V_per_m2": 21.2, "asymmetry": 0.0, "Vzz_axis": "along ⟨100⟩ (towards a neighbouring Ni)"}}}, "structure": {"cell": {"a": 8.041}, "sites": [["K", "8c", 0.25, 0.25, 0.25], ["Ni", "4a", 0, 0, 0], ["F", "24e", 0.221, 0, 0]], "relaxed_in": "r²SCAN+U (U = 2.4 eV on Ni)", "starting_structure": "a calculated one from the Materials Project"}, "ground_state": {"method": "r²SCAN+U", "program": "dft", "energy_above_hull_meV_per_atom": 0, "magnetic_order": "none"}, "notes_on_the_results": {"notes": ["Among the atoms of F, Vzz lies along 3 different directions.", "By Löwdin's projections, F's p orbital along the axis of Vzz holds 1.65 electrons, and the two across it 1.98 each on average. These counts move charge from anions to cations, so they compare only between sites with like neighbours, and to about 0.03 electron. In our tests such counts followed large changes of a gradient, but not always those of about 10%."]}, "run_times": {"this_property": ["r²SCAN+U single point with electric field gradients (9 atoms, 7×7×7 k-mesh): 8 s on 4 vCPUs (AMD EPYC).", "r²SCAN+U single point (9 atoms, 7×7×7 k-mesh): 9 s on 4 vCPUs (AMD EPYC).", "Together these used 68 vCPU-seconds."]}}